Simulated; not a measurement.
{"formula": "Al2SiO4(OH)2", "space_group": "Pnma", "property": "the elastic constants, and the bulk, shear and Young's moduli", "method": {"name": "small strains, starting from the crystal as relaxed in r²SCAN+D3", "program": "our DFT code", "run_in": "r²SCAN+D3", "as_run": ["Our DFT code strained the relaxed crystal, in r²SCAN+D3."], "in_general": "The cell is strained slightly along each independent direction, its atoms are relaxed, and the elastic constants are read from the stresses, in the ground state's own method and magnetic order. The moduli are Hill's means for a dense polycrystal at 0 K. They say how a perfect crystal gives at first, and nothing of when it yields or breaks. Our DFT code, VASP or ABINIT gives the forces and stresses, and our own scripts fit the constants to them. Outside our DFT code they also relax the atoms, and they correct VASP's stress for its cutoff.", "caveats": ["The real crystal has each H in one of two places at random. This is an ordered model of it."]}, "notes": ["Our DFT code strained the relaxed crystal, in r²SCAN+D3."], "caution": "Some of these results are doubtful; see the notes after them.", "structure": {"cell": {"a": 8.936, "b": 8.495, "c": 4.653}, "sites": [["Al", "8d", 0.1298, 0.0806, 0.0955], ["H", "8d", 0.2219, 0.1361, 0.5544], ["Si", "4c", 0.439, 0.25, 0.8991], ["O", "4c", 0.0292, 0.25, 0.2939], ["O", "4c", 0.254, 0.25, 0.9305], ["O", "8d", 0.0075, 0.5946, 0.2138], ["O", "8d", 0.2481, 0.5632, 0.9075]], "relaxed_in": "r²SCAN+D3", "starting_structure": "a calculated one from the Open Quantum Materials Database"}, "values": {"bulk_modulus_in_GPa": null, "shear_modulus_in_GPa": null, "Young's_modulus_in_GPa": null}, "notes_on_the_results": {"notes": ["Stiffness: a strain of about 1% moves atoms by up to 0.70 Å, too far for the stresses to be taken as linear in it, so there are no reliable elastic constants. The crystal is very soft along that motion, or unstable. Atoms of the site H move furthest, one of them roughly along [110], under the strain ε₁ = −1%, ε₄ = −1.5% (x along a and y in the plane of a and b).", "A linear fit to the stresses all the same gives, in GPa, C₁₁ = 290, C₁₂ = 14.4, C₁₃ = 227, C₂₂ = 298, C₂₃ = 139, C₃₃ = 166, C₄₄ = 110, C₅₅ = 129, C₆₆ = 90.2 (atoms relaxed under strains of about 1%, x along a and y in the plane of a and b). By those the crystal would be mechanically unstable. These numbers may be far off, and don't count as results."]}, "run_times": {"this_calculation": ["Our DFT code, r²SCAN+D3 relaxation in a fixed cell for the elastic constants, 6 runs (44 atoms, 60 k-points): from 19 s (6 steps) to 39 s (13 steps) on 16 vCPUs (AMD EPYC), summing to 3.0 min."]}}